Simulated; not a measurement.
{"formula": "La2CoRh", "space_group": "Amm2", "property": "orbital make-up of the electronic states", "method": {"name": "r²SCAN, with Löwdin's projections of the states", "program": "our DFT code", "known_error": "In our tests on 61 crystals, our DFT code and VASP agreed within 0.05 eV on a centre and 1 point on a share nine times in ten, but another choice of orbitals often changes a share by 10 to 60% of itself, and typically moves a centre by 0.1 eV, or by 0.3 for an early metal's d and 0.7 for a metal's p."}, "notes": ["Our DFT code projects the states on free atoms' orbitals, made orthogonal by Löwdin's method, and our own script averages over energy, so counts and shares are approximate.", "A shell's centre is the mean energy of the middle 80% of its filled states, over all its element's atoms, and its marks are the means around their 10% and 90% points. Its count includes its share of the bonds, so a formally empty shell has one too.", "Energies are from the Fermi level, and states are counted down to −12 eV, or −17 for La 5d. A shell may have gaps between its marks, so its centre is a mean and needn't be a level. Weight in a distant band can pull a mark far out, and the centre too.", "Densities of states are of both spins, and are converged to about 5%, except beside narrow peaks and in dips. Those at the Fermi level are averaged over about 0.1 eV, so beside a steep edge they take in its tail.", "The rest of the states lies in shells that aren't named, such as most elements' outer s, or in no orbital, as between the atoms. Most metals' empty p shells aren't projected on, so their neighbours' counts and shares take in part of that weight.", "The d shell of La is wide enough to take in part of the neighbours' states, so its weight in the filled states and at the Fermi level can be too high.", "The f shell of La is empty in the free atom, so its count is mixed in from other states, and its weight in the filled states and at the Fermi level depends much on the projection.", "The remaining notes are on the crystal's structure and ground state.", "r²SCAN puts the magnetic metals Cr, Fe and Co too low in energy beside many of their compounds, so one that has been made can seem unstable, most of all where that element is among its competing phases.", "r²SCAN can give a metal moments that are too large, or that the real one lacks, and can choose the wrong order."], "structure": {"cell": {"a": 4.048, "b": 4.042, "c": 11.799}, "sites": [["La", "2a", 0, 0, 0], ["La", "2b", 0.5, 0, 0.2733], ["Co", "2a", 0, 0, 0.7018], ["Rh", "2b", 0.5, 0, 0.5569]], "relaxed_in": "r²SCAN", "starting_structure": "a calculated one from the Alexandria database"}, "values": {"filled_shells": {"La 5d": {"electrons_per_atom": 2.2, "centre_eV": -1.9, "lower_mark_eV": -3.6, "upper_mark_eV": -0.4}, "La 4f": {"electrons_per_atom": 0.2, "centre_eV": -1.58, "lower_mark_eV": -3.1, "upper_mark_eV": -0.3}, "Co 3d": {"electrons_per_atom": 7.7, "centre_eV": -2.01, "lower_mark_eV": -3.3, "upper_mark_eV": -0.7}, "Rh 4d": {"electrons_per_atom": 8.4, "centre_eV": -2.38, "lower_mark_eV": -3.4, "upper_mark_eV": -1.2}}, "states_at_the_fermi_level_per_eV_per_atom": 0.56, "mean_states_per_eV_per_atom_in_ranges_from_the_fermi_level": {"−1.5 to 0 eV": 1.17, "−0.3 to 0 eV": 0.63, "0 to 0.3 eV": 0.51, "0 to 1.5 eV": 1.05}, "shares_at_the_fermi_level_percent": {"La 5d": 48, "Co 3d": 21, "Rh 4d": 8, "La 4f": 5, "the rest": 18}, "states_at_the_fermi_level_per_eV_per_atom_of_its_element": {"La 5d": 0.54, "La 4f": 0.057, "Co 3d": 0.47, "Rh 4d": 0.18}}, "ground_state": {"method": "r²SCAN", "program": "our DFT code", "energy_above_hull_meV_per_atom": 133, "magnetic_order": "antiferromagnetic"}, "notes_on_the_results": {"notes": ["Within 1.5 eV of the Fermi level the density of states, per eV and atom and averaged over about 0.1 eV, is highest (2.03) at −0.95 eV. Within 1.5 eV of the Fermi level it is lowest (0.50) at +0.15 eV."]}, "run_times": {"this_property": ["Our DFT code, r²SCAN single point with density of states (8 atoms, 9×9×9 k-mesh, 17×17×17 k-mesh for the density of states, spin-polarised): 2.4 min on 16 vCPUs (AMD EPYC)."]}}